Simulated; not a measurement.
{"formula": "SrCO3", "space_group": "P2_1/m", "property": "spin–orbit splittings at the band edges", "method": {"name": "r²SCAN with spin–orbit coupling", "program": "dft", "known_error": "In our tests on 11 semiconductors with no atom heavier than tellurium, r²SCAN's split-off energies were typically 5% under the measured ones (in Carrier and Wei, arXiv:cond-mat/0403409), while its gaps are usually too narrow, and its spin splittings have had only one test against measurement (Sakano et al., arXiv:1205.3005)."}, "notes": ["The bands, and so the gap, were made self-consistent with spin–orbit coupling, with no atom moved.", "The crystal has an inversion, which with time reversal keeps every level twofold, so no band's spins are split.", "Coordinates of k are in the reciprocal axes of the conventional cell.", "The remaining notes are on the crystal's structure and ground state.", "The gap in r²SCAN is typically 20 to 30% too narrow, by our tests."], "structure": {"cell": {"a": 4.299, "b": 5.08, "c": 6.417, "beta": 108.21}, "sites": [["Sr", "2e", 0.1082, 0.25, 0.2723], ["C", "2e", 0.5013, 0.25, 0.746], ["O", "2e", 0.8028, 0.25, 0.8682], ["O", "4f", 0.3553, 0.0307, 0.6785]], "relaxed_in": "r²SCAN", "starting_structure": "a calculated one from the Alexandria database"}, "values": {"r²SCAN_gap_without_the_coupling_eV": 5.24, "r²SCAN_gap_with_the_coupling_eV": 5.24, "valence_top_at": "zone-boundary point k = (0.5, 0, 0)", "conduction_bottom_at": "near k = (0.31, 0, −0.36)", "valence_spin_splitting_meV": 0, "valence_spin_splitting_coefficient_α_eV_Å": 0, "conduction_spin_splitting_meV": 0, "conduction_spin_splitting_coefficient_α_eV_Å": 0}, "ground_state": {"method": "r²SCAN", "program": "dft", "energy_above_hull_meV_per_atom": 18, "magnetic_order": "none"}, "notes_on_the_results": {"notes": ["Without the coupling, neither edge is a threefold level that lies clear of the other bands, so no split-off energy is given.", "The remaining notes are on the crystal's structure and ground state.", "The crystal lies 18 meV per atom above another structure of this formula, a measured one (COD 9008198) in space group Pnma."]}, "run_times": {"this_property": ["r²SCAN+SOC single point with band energies (10 atoms, 72 k-points, with a search for the band edges over many further k-points): 9 s on 16 vCPUs (AMD EPYC)."]}}